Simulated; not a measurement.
{"title": "Diffusion of B through WC, as an interstitial", "series": ["B in conducting carbides, between the sites", "Light impurities in WC, between the sites"], "method": "Plane-wave PAW DFT in VASP 6.6.1, in a neutral periodic cell of the ideal crystal, of fixed size, with no spin–orbit coupling. The supercells have no spin, though PBEsol tested the guest's main structures for a moment. The learned potentials PET-OMat-S 1.0 and PET-MAD-S 1.6 proposed structures and shaped the optimiser's steps, and give none of the values. r²SCAN relaxed them with quicker settings: a coarse 2×2×2 k-mesh, a smearing of 0.2 eV, a cutoff of 400 eV, and softer PAW datasets, some with fewer semicore shells. Those also gave the guest's force constants, by central differences with the host held still. Its final energies are single points at 500 eV, with the recommended or harder datasets, on a 5×5×5 mesh in the coarse mesh's density (Harris's energy), extrapolated from a smearing of 0.1 eV to none. For those each structure was given any symmetry that it had within 0.1 Å, and stretched to those datasets' lattice, which was relaxed at 800 eV. r²SCAN+rVV10, PBEsol and RPBE gave single points at those structures on the coarse mesh, stretched to each one's own lattice (for r²SCAN+rVV10 only to first order, by the pressure), and take r²SCAN's correction for the mesh and its force constants. Each relaxed its own gases and elements.", "search": "Between them the potentials found 16 forms and tried 123 paths. r²SCAN's runs on those that could matter numbered 20 for single points, 1 for relaxations and 8 for searches for saddles. Each new saddle that converged was followed down to its ends. Twenty random cases were searched again, harder and from another seed but with the same potentials. They gave no path that was over 0.02 eV (1%) lower. The guest may push out a host atom that stays near, but the crystal has no other defect. In a real film, grain boundaries are often much faster than the lattice.", "definitions": "A migration barrier is the highest saddle of the lowest path found on which the guest can travel without end in those directions, over its lowest form. Directions are on the conventional cell's three axes. The diffusivity is a lone interstitial's, from harmonic transition-state theory for each hop found, summed over the crystal's network of them. It counts only the guest's own vibrations, and leaves out the host's, tunnelling, recrossing, expansion, melting and changes of phase. The theory fails where a barrier is under a few kT, and an error of 0.1 eV is 0.75 decades at 400 °C. The activation energy and D₀ are those of the tangent to ln D against 1/kT. The permeability is the interstitials' steady flux times a film's thickness, with 1 bar of each named gas on one side and no guest on the other. It assumes a dilute solution, surfaces in equilibrium with the gases, and that no compound of the guest forms, so under a reactive gas it's only a coefficient, to be scaled down to the guest's real activity. A relaxation volume is the defect's swelling of the crystal at a fixed shape: the rise in the cell's pressure times its volume, over the bulk modulus for an even scaling of the perfect crystal. A free crystal's can differ much where the crystal is anisotropic or its atoms shift under pressure, and a small one even in sign. The strain energy is roughly what the even swelling would release, and hasn't been taken off.", "known_errors": "The main method was set against measurements of B, C, N or O in compounds: 1 of its activation energies was off by 8% (0.17 eV too high). That had too few cases for a verdict. Any other quantity here is unchecked. In tests, a still finer mesh moved barriers by up to 0.04 eV (3%) in eight cases, harder datasets at 600 eV by up to 0.01 eV (1%) in six, and a self-consistent density by as much in five. The fine mesh's own correction can be 0.2 eV (about 10%), so the path that the coarse one chose may not be quite the lowest. The cell's size wasn't tested. Relaxation volumes come from the coarse mesh, and were up to 12% off for five interstitials, and probably about 20% for copper's vacancy, though one doubtful test gave 50%. A hop that seemed to lie well under the highest had only one single point, which can miss its top.", "doubts": ["Some of these results are doubtful; see the notes after them."], "host": {"name": "WC", "structure": "WC type", "space_group": "P-6m2 (187)", "r²SCAN lattice constants, Å": [2.917, 2.917, 2.839], "r²SCAN bulk modulus, under a uniform stretch with no relaxation, GPa": 405, "supercell": "128 sites, about 11 Å or more from their images", "formation energy, eV per atom": {"r²SCAN": -0.21, "r²SCAN+rVV10": -0.21, "PBEsol": -0.23, "RPBE": -0.19}, "r²SCAN mean Bader charges, e": {"W": 1.43, "C": -1.43}}, "traps": "In r²SCAN, the C vacancy binds this guest by 2.58 eV. In r²SCAN, the W vacancy binds this guest by 1.85 eV. Such traps lower the effective diffusivity, but not the steady permeation by interstitials.", "values": {"migration barrier within the (0 0 1) plane, eV": {"static": {"r²SCAN": 4.54, "r²SCAN+rVV10": 4.56, "PBEsol": 4.35, "RPBE": 4.16}, "with zero-point energies": {"r²SCAN": 4.5, "r²SCAN+rVV10": 4.53, "PBEsol": 4.31, "RPBE": 4.12}}, "migration barrier in all three dimensions, eV": {"static": {"r²SCAN": 5.44, "r²SCAN+rVV10": 5.5, "PBEsol": 5.59, "RPBE": 5.21}, "with zero-point energies": {"r²SCAN": 5.42, "r²SCAN+rVV10": 5.48, "PBEsol": 5.58, "RPBE": 5.19}}, "agreement": "r²SCAN, r²SCAN+rVV10, PBEsol and RPBE put the lowest static barrier from 4.16 to 4.56 eV, a spread of 9% of r²SCAN's value.", "diffusivity in the fastest direction": {"direction, in r²SCAN at 400 °C": "within the (0 0 1) plane", "log₁₀ D, with D in m²/s": {"100 °C": {"r²SCAN": -67.1, "r²SCAN+rVV10": -67.5, "PBEsol": -64.6, "RPBE": -62.0}, "400 °C": {"r²SCAN": -39.9, "r²SCAN+rVV10": -40.1, "PBEsol": -38.5, "RPBE": -37.1}, "800 °C": {"r²SCAN": -27.2, "r²SCAN+rVV10": -27.4, "PBEsol": -26.4, "RPBE": -25.5}}, "activation energy at 400 °C, eV": {"r²SCAN": 4.53, "r²SCAN+rVV10": 4.56, "PBEsol": 4.34, "RPBE": 4.15}, "log₁₀ D₀ at 400 °C, with D₀ in m²/s": {"r²SCAN": -6.0, "r²SCAN+rVV10": -6.0, "PBEsol": -6.0, "RPBE": -6.0}}, "diffusivity in the slowest direction": {"direction, in r²SCAN at 400 °C": "along [0 0 1]", "log₁₀ D, with D in m²/s": {"100 °C": {"r²SCAN": -79.3, "r²SCAN+rVV10": -80.1, "PBEsol": -81.4, "RPBE": -76.2}, "400 °C": {"r²SCAN": -46.5, "r²SCAN+rVV10": -47.0, "PBEsol": -47.7, "RPBE": -44.8}, "800 °C": {"r²SCAN": -31.3, "r²SCAN+rVV10": -31.6, "PBEsol": -32.1, "RPBE": -30.2}}, "activation energy at 400 °C, eV": {"r²SCAN": 5.44, "r²SCAN+rVV10": 5.5, "PBEsol": 5.6, "RPBE": 5.21}, "log₁₀ D₀ at 400 °C, with D₀ in m²/s": {"r²SCAN": -5.8, "r²SCAN+rVV10": -5.8, "PBEsol": -5.8, "RPBE": -5.8}}, "log₁₀ of the permeability in the fastest direction, in atoms m⁻¹ s⁻¹": {"under B₂H₆ and H₂": {"100 °C": {"r²SCAN": -43.9, "r²SCAN+rVV10": -42.8, "PBEsol": -39.1, "RPBE": -39.6}, "400 °C": {"r²SCAN": -12.0, "r²SCAN+rVV10": -11.4, "PBEsol": -9.4, "RPBE": -9.7}, "800 °C": {"r²SCAN": 2.9, "r²SCAN+rVV10": 3.3, "PBEsol": 4.5, "RPBE": 4.3}}}}, "the lowest form, in r²SCAN": {"form": "The guest lies 1.68 Å from the nearest site, which is one of C.", "guest's nearest atoms' distances, Å": {"C": [1.67, 1.67, 1.67]}, "guest's Bader charge, e": 0.73, "guest's Bader volume, Å³": 4.3, "quanta of the guest's vibrations, meV": [86, 93, 93], "relaxation volume, Å³": 4.4, "strain energy of the fixed cell, eV": 0.02, "atoms around the guest (x y z from it, Å)": "C -1.45 0.84 0.00; C 1.45 0.84 0.00; C 0.00 -1.67 0.00; W -1.50 -0.87 -1.46; W -1.50 -0.87 1.46; W 1.50 -0.87 -1.46; W 1.50 -0.87 1.46; W 0.00 1.74 -1.46; W 0.00 1.74 1.46; C -1.46 0.85 2.85; C -1.46 0.85 -2.85; C 1.46 0.85 2.85; C 1.46 0.85 -2.85; C 0.00 -1.69 2.85; C 0.00 -1.69 -2.85; C 0.00 3.37 0.00; C 2.92 -1.69 0.00; C -2.92 -1.69 0.00"}, "the highest saddle for travel within the (0 0 1) plane, in r²SCAN": {"on a hop in which": "the guest moves 1.69 Å and an atom of C moves 1.65 Å", "form": "The guest lies 0.78 Å from the nearest site, which is one of C. Site with no atom of its own within 0.7 Å: C (0.8 Å from the guest). An atom of C (1.6 Å from the guest) lies off the sites, or shares one.", "guest's nearest atoms' distances, Å": {"C": [1.61]}, "guest's Bader charge, e": -0.05, "guest's Bader volume, Å³": 6.5, "quanta of the guest's vibrations across the path, meV": [91, 108], "relaxation volume, Å³": 7.5, "strain energy of the fixed cell, eV": 0.05, "atoms around the guest (x y z from it, Å)": "C -0.95 -1.29 0.00; W 1.50 0.10 -1.46; W 1.50 0.10 1.46; W -1.57 0.10 -1.49; W -1.57 0.10 1.49; C 1.45 1.78 0.00; C -1.52 1.76 0.00; W -0.04 -2.51 -1.44; W -0.04 -2.51 1.44; C -0.04 -0.77 2.84; C -0.04 -0.77 -2.84; W -0.04 2.60 -1.43; W -0.04 2.60 1.43; C 2.88 -0.75 0.00; C -3.03 -0.76 0.00"}, "the highest saddle for travel in all three dimensions, in r²SCAN": {"on a hop in which": "the guest moves 2.21 Å", "form": "The guest lies 1.5 Å from the nearest site, which is one of W.", "guest's nearest atoms' distances, Å": {"C": [1.55, 1.9], "W": [1.87, 1.87]}, "guest's Bader charge, e": 0.58, "guest's Bader volume, Å³": 4.6, "quanta of the guest's vibrations across the path, meV": [83, 155], "relaxation volume, Å³": 9.8, "strain energy of the fixed cell, eV": 0.09, "atoms around the guest (x y z from it, Å)": "C 0.91 0.52 1.14; W 1.07 -1.49 -0.35; W -0.76 1.68 -0.35; C 0.84 0.48 -1.63; W -1.98 -1.14 -0.31; C -2.06 0.56 1.14; C -0.54 -2.06 1.14; W 2.36 1.36 -0.31; C -2.06 0.56 -1.76; C -0.55 -2.06 -1.76; W 0.92 -1.19 2.54; W -0.57 1.39 2.54; C -0.58 3.13 1.15; C 2.42 -2.06 1.15; W -2.01 -1.16 2.52; W 0.90 -1.18 -3.15; W -0.57 1.37 -3.15"}, "path": {"about": "These hops can be repeated without end, with any steps between forms that differ by under 0.35 Å, which are taken to have no barrier and aren't listed. Energies here are r²SCAN's with the quicker settings, which can be 0.1 eV or more off, over form A, which is the lowest. A form with no energy wasn't fully relaxed in DFT, and its shape may be a learned potential's.", "forms": {"A": {"energy, eV": 0.0, "form": "The guest lies 1.68 Å from the nearest site, which is one of C.", "guest's nearest atoms' distances, Å": {"C": [1.67, 1.67, 1.67]}}, "B": {"energy, eV": null, "form": "The guest is on a site of C, 0.02 Å from its centre. An atom of C (1.6 Å from the guest) lies off the sites, or shares one.", "guest's nearest atoms' distances, Å": {"C": [1.62]}}}, "hops": [{"from": "A", "to": "B", "in which": "the guest moves 1.69 Å and an atom of C moves 1.65 Å", "top, eV": 4.56}, {"from": "B", "to": "A", "in which": "the guest moves 1.69 Å and an atom of C moves 1.65 Å", "top, eV": 4.56}]}, "notes_on_the_results": {"doubts": ["So high a barrier has many rival paths, and may be too high."]}, "run_times": ["a perfect crystal, relaxed in r²SCAN in VASP, 5 runs (1 to 12 atoms): 68 to 417 s each on 32 vCPUs (AMD EPYC, Intel Xeon).", "a perfect crystal, relaxed in PBEsol in VASP, 4 runs (1 to 12 atoms): 49 to 209 s each on 32 vCPUs (AMD EPYC, Intel Xeon).", "a perfect crystal, relaxed in RPBE in VASP, 4 runs (1 to 12 atoms): 35 to 324 s each on 32 vCPUs (AMD EPYC, Intel Xeon).", "a perfect crystal, relaxed in r²SCAN+rVV10 in VASP, 4 runs (1 to 12 atoms): 68 to 400 s each on 32 vCPUs (AMD EPYC, Intel Xeon).", "a reference gas, relaxed in r²SCAN in VASP, with its vibrations, 2 runs (2 to 8 atoms): 197 to 926 s each on 16 vCPUs (AMD EPYC).", "a reference gas, relaxed in PBEsol in VASP, with its vibrations, 2 runs (2 to 8 atoms): 195 to 347 s each on 16 vCPUs (AMD EPYC).", "a reference gas, relaxed in RPBE in VASP, with its vibrations, 2 runs (2 to 8 atoms): 90 to 338 s each on 16 vCPUs (AMD EPYC).", "a reference gas, relaxed in r²SCAN+rVV10 in VASP, with its vibrations, 2 runs (2 to 8 atoms): 550 to 2,376 s each on 16 vCPUs (AMD EPYC).", "single points in r²SCAN and r²SCAN+rVV10 in VASP, with Bader charges by critic2, and r²SCAN's levels on the fine mesh, 5 runs (128 to 129 atoms): 3,180 to 6,990 s each on 32 vCPUs (AMD EPYC, Intel Xeon).", "a PBEsol single point in VASP, on the coarse mesh, 5 runs (128 to 129 atoms): 570 to 1,027 s each on 16 vCPUs (AMD EPYC, Intel Xeon).", "a RPBE single point in VASP, on the coarse mesh, 5 runs (128 to 129 atoms): 959 to 1,403 s each on 16 vCPUs (AMD EPYC, Intel Xeon).", "a search for forms and paths with the learned potential PET-OMat-S 1.0, which only proposes structures (129 atoms): 1,157 s on 8 vCPUs (Intel Xeon).", "a search for forms and paths with the learned potential PET-MAD-S 1.6, which only proposes structures (129 atoms): 3,629 s on 8 vCPUs (AMD EPYC).", "the choice of the next runs, with any further paths from the learned potential PET-OMat-S 1.0, 9 runs: 1 to 3 s each on 4 vCPUs (AMD EPYC, Intel Xeon).", "a r²SCAN single point in VASP, to screen a proposed structure, 20 runs (129 atoms): 545 to 1,907 s each on 16 vCPUs (AMD EPYC, Intel Xeon).", "a r²SCAN relaxation in VASP, with the guest's force constants (129 atoms): 1,248 s on 32 vCPUs (Intel Xeon).", "a r²SCAN search for a saddle in VASP, with the guest's force constants and a descent to its ends, 5 runs (129 atoms): 1,574 to 9,190 s each on 32 vCPUs (AMD EPYC).", "a r²SCAN search for a saddle in VASP, from an elastic band, with the guest's force constants and a descent to its ends, 3 runs (129 atoms): 3,939 to 11,928 s each on 32 vCPUs (AMD EPYC).", "PBEsol single points in VASP, with and without spin, 2 runs (129 atoms): 1,737 to 2,334 s each on 16 vCPUs (AMD EPYC)."]}